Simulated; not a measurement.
{"formula": "CaTa4O11", "space_group": "P6_322", "property": "barrier to an ion's migration", "of": {"ion": "Ca", "charge": 2, "mechanism": "interstitial", "path": "the easiest"}, "method": {"name": "r²SCAN in a supercell, on paths from nudged elastic bands in the learned potential PET-MAD", "program": "The DFT code, with UPET 0.3.1 and ASE 3.30 for the paths", "known_error": "For insulators' own interstitials we have compared only four barriers with measurements, and plain r²SCAN was 0.2 to 0.4 eV too low for F in three fluorites, and 0.06 for Ag in AgBr; the highest of those barriers is about 1.0 eV."}, "notes": ["The barrier is the least energy, above the lowest form of one isolated interstitial, at which the hops that were found join into an endless path. The energy to make the interstitial, its binding to other defects, and zero-point motion are left out.", "The supercell has 96 atoms and repeats every 10.8 Å, with the crystal's lattice held. The interstitial is made by adding Ca²⁺, against a uniform background charge, so no polaron goes with it.", "The potential's own values, the hops' lengths and the size corrections come from structures that the learned potential PET-MAD relaxed and DFT didn't. The potential was trained on r²SCAN, and has no notion of charge.", "Each energy has its own size correction, for the strain between the defect and its periodic copies, which the potential finds in a cell of 288 atoms. By a sum over point charges, the charge's interaction with its copies makes the barrier too high by about 1.3 eV divided by the static permittivity, which wasn't calculated.", "The ions may move in turn, so at the saddle the one that moves farthest needn't be in the bottleneck.", "Fixed settings of the search for hops, unless a run says otherwise: BFGS relaxes the defect's forms to 0.015 eV/Å or for 150 steps, whichever comes first. A band starts with 5 to 9 images between its ends, and has springs of 1 eV/Å² and the improved tangent. FIRE moves it to 0.3 eV/Å or for 25 steps, and then, with its top image climbing and looser limits for the others, to 0.04 eV/Å or for 80 steps. A band that passes a resting place is split there. A top image that hasn't settled is then moved on its own, by BFGS. A hop is given up if its ends relax to other places, if over 0.12 eV/Å is left on its top image, or if an atom jumps over 2.2 Å between images. In a larger cell BFGS relaxes each form and saddle to 0.01 eV/Å or for 110 steps, with a saddle kept from moving along its band. Any band still running 120 minutes into the search is stopped, and so is any relaxation at 180 minutes.", "Fixed settings of DFT's correction of a hop: it takes up to 10 quasi-Newton steps, which start from the potential's force constants and move no atom over 0.2 Å. They end once the next is predicted to change the energy by under 0.02 eV, or 0.06 after the last that is allowed, and that change is added. A saddle whose first forces reach 0.15 eV/Å (rms) is also tested by a step off it, if any step is left.", "The values leave out spin–orbit coupling.", "The remaining notes are on the crystal's structure and ground state.", "In a wide-gap oxide of Ti, V, Nb, Ta, Mo or W, the gap in r²SCAN is typically 0 to 15% below the measured edge of absorption, by our tests.", "With spin–orbit coupling a gap in r²SCAN is usually too narrow, so it needn't be nearer the real one than the gap without."], "caution": "Some of these results are doubtful; see the notes after them.", "values": {"barrier_eV": 1.74, "path_crosses_the_crystal": "in the ab plane", "hops_calculated_in_DFT": [{"between": "two like interstitial sites", "atoms_move_by_Å": [3.59, 3.59], "saddle_above_the_lowest_form_eV": 1.74}], "neighbours_of_the_ion_that_moves_farthest": {"at_the_limiting_saddle": "5 O at 2.19 to 2.46 Å, 1 more O at 2.91 Å and 4 Ta at 3.03 to 3.51 Å", "nearest_other_atom_there": "O at 3.50 Å", "nearest_O_there_had_they_not_moved": "2.06 to 2.60 Å", "nearest_O_when_it_is_on_its_lattice_site": "8 at 2.46 to 2.65 Å"}, "size_correction_in_the_barrier_eV": 0.15, "by_the_learned_potential_alone": {"barrier_eV": 1.73, "energies_along_the_limiting_hop_without_size_correction_eV": [0.0, 0.91, 1.58, 1.54, 1.35, 1.2, 1.34, 1.51, 1.57, 0.93, 0.0], "limiting_hop_bows_by_Å": 0.6}}, "structure": {"cell": {"a": 6.222, "c": 12.287}, "sites": [["Ca", "2c", "1/3", "2/3", 0.25], ["Ta", "2d", "1/3", "2/3", 0.75], ["Ta", "6g", 0.6414, 0, 0], ["O", "4f", "1/3", "2/3", 0.034], ["O", "6g", 0.2457, 0, 0], ["O", "12i", 0.0545, 0.4343, 0.6557]], "relaxed_in": "r²SCAN", "starting_structure": "a measured one from the Crystallography Open Database"}, "ground_state": {"method": "r²SCAN", "program": "dft", "energy_above_hull_meV_per_atom": 0, "magnetic_order": "none"}, "notes_on_the_results": {"notes": ["As the potential relaxes it, without DFT, the interstitial is at (0.00, 0.00, 0.25), with 6 O at 2.52 Å, 6 more O at 3.42 Å and 9 Ta at 3.57 to 3.80 Å.", "In the potential, and before any correction for the cell's size, the limiting hop has a resting place on the way, 0.37 eV below the saddle.", "On the potential's interstitial and saddle, r²SCAN found forces of 0.12 eV/Å (rms). Relaxing them in r²SCAN moved atoms by up to 0.10 Å. That took 1 step for the interstitial and 1 step for the saddle.", "No barrier is given for all three directions, since the search in the learned potential found no path in all three directions among the hops of up to 6.3 Å that it screened. It dropped 2 of those, for lying over about 5 eV halfway or for sliding to another resting place. Longer hops, and paths by way of any but the lowest few resting places, weren't tried.", "In the supercell the potential has 1.58 eV for the saddle that limits its own easiest path, and on the same structures, with no atom moved, a second potential, PET-OMat, has 1.54 eV.", "The search follows a limited number of forms and hops, and can miss a lower path. Of 3 candidate hops, 1 was followed to a saddle."]}, "run_times": {"this_property": ["The learned potential PET-MAD, relaxations and nudged elastic bands for an interstitial's hops (97 atoms, at least 1 path, minima and saddles relaxed again with 289 atoms): 46 min on 16 vCPUs (Intel Xeon).", "The learned potential PET-MAD, finite-difference Hessian to precondition DFT's steps, 2 runs (97 atoms): 83 to 88 s each on 4 vCPUs (AMD EPYC).", "r²SCAN single point, 4 runs (97 atoms, 1 k-point, charged cell): 29 to 35 s each on 4 vCPUs (AMD EPYC), summing to 2.1 min.", "Together these used 13 vCPU-hours."]}}